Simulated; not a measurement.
{"formula": "NaCdAlF6", "space_group": "Pnma", "property": "band gap under pressure", "method": {"name": "r²SCAN, from cells of slightly less and more volume with the shape and atoms relaxed, at 0 K", "program": "dft", "known_error": "In our tests of r²SCAN on nine mostly stiff crystals without moments, the gap's dE/d ln V was on average 1.0 eV from the measured one and its dE/dP 7 meV per GPa, though a soft crystal's error per GPa can be many times that."}, "notes": ["The remaining notes are on the crystal's structure and ground state.", "The gap of a halide in r²SCAN is typically 25 to 35% too narrow, by our tests."], "values": {"gap_slope_with_pressure_meV_per_GPa": 62.3, "gap_slope_with_log_volume_eV": -3.85, "least_direct_gap_slope_with_log_volume_eV": -3.56, "hydrostatic_bulk_modulus_GPa": 61.7}, "structure": {"cell": {"a": 12.444, "b": 3.643, "c": 9.906}, "sites": [["Na", "4c", 0.086, 0.25, 0.175], ["Cd", "4c", 0.3799, 0.25, -0.0019], ["Al", "4c", 0.1638, 0.25, 0.8182], ["F", "4c", 0.0252, 0.25, 0.8529], ["F", "4c", 0.0415, 0.25, 0.4003], ["F", "4c", 0.1436, 0.25, 0.6366], ["F", "4c", 0.1988, 0.25, 0.9949], ["F", "4c", 0.3081, 0.25, 0.7847], ["F", "4c", 0.334, 0.25, 0.3114]], "relaxed_in": "r²SCAN", "starting_structure": "a measured one from the Crystallography Open Database"}, "ground_state": {"method": "r²SCAN", "program": "dft", "energy_above_hull_meV_per_atom": 0, "band_gap_eV": 5.66, "magnetic_order": "none"}, "notes_on_the_results": {"notes": ["With 2% less and more volume (steps of 0.02 in ln V), and the shape and atoms relaxed, the pressure changes by +1.27 and −1.20 GPa, which is a bulk modulus of 61.7 GPa. Each 1% of volume changes a by 0.23%, b by 0.17% and c by 0.60%.", "The r²SCAN gap changes by +76 meV when squeezed and by −78 meV when stretched, so dE/d ln V is −3.85 eV and dE/dP is 62.3 meV per GPa.", "The least direct gap changes by +69 meV when squeezed and by −74 meV when stretched, so its dE/d ln V is −3.56 eV and its dE/dP is 57.8 meV per GPa."]}, "run_times": {"this_property": ["r²SCAN relaxation in a fixed cell, 8 runs (36 atoms, 80 k-points): from 15 s (4 steps) to 39 s (3 steps) on 16 vCPUs, summing to 3.8 min.", "r²SCAN single point with band energies, 3 runs (36 atoms, bands at 30 k-points): from 11 s to 12 s (both of those: 20 k-points) on 16 vCPUs (Intel Xeon), summing to 35 s.", "Together these used 69 vCPU-minutes."]}}